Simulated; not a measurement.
{"formula": "Fr2NaDyBr6", "space_group": "Fm-3m", "property": "band gap", "method": {"name": "HSE06, without phonons or spin–orbit coupling, but for the values that name the coupling", "program": "our DFT code", "known_error": "In our tests on ten ionic halides to which it gave 4 to 6 eV, HSE06 was 1.1 to 2.6 eV narrower than the measured band gap."}, "notes": ["Real 4f levels can lie within the gap, and absorb light below it.", "The remaining notes are on the crystal's structure and ground state.", "Nearly all the compounds of Fr from which the hull is built are copies of like elements' compounds, so a missing competing phase is likelier than usual.", "Dy is calculated as trivalent, with its 4f electrons held in the core, so their moment and levels are left out. Its PAW file is pslibrary's, regenerated with an added f projector that was set by agreement with VASP.", "The ground state's values with spin–orbit coupling are our DFT code's without it, plus the changes that VASP finds in r²SCAN, since our DFT code can't add it with our PAW files that hold 4f electrons in the core."], "caution": "The crystal's structure or ground state is in some doubt; see the notes after the results.", "structure": {"cell": {"a": 11.25}, "sites": [["Fr", "8c", 0.25, 0.25, 0.25], ["Na", "4a", 0, 0, 0], ["Dy", "4b", 0.5, 0.5, 0.5], ["Br", "24e", 0.254, 0, 0]], "relaxed_in": "r²SCAN+rVV10", "starting_structure": "a guess, made by putting other elements into another crystal's structure, with its cell estimated from like compounds, by learned potentials and a fit to DFT's volumes"}, "values": {"band_gap_eV": 5.56, "gap_type": "direct", "valence_top_at": "Γ", "conduction_bottom_at": "Γ", "least_direct_gap_eV": 5.56, "band_gap_with_spin_orbit_eV": 5.4, "least_direct_gap_with_spin_orbit_eV": 5.4}, "ground_state": {"method": "r²SCAN+rVV10", "program": "our DFT code", "energy_above_hull_meV_per_atom": 0, "band_gap_eV": 4.82, "band_gap_with_spin_orbit_eV": 4.66, "magnetic_order_without_4f_moments": "none"}, "notes_on_the_results": {"notes": ["The gap with spin–orbit coupling is HSE06's, less the 0.16 eV that the coupling takes from the gap in VASP's r²SCAN on this structure. That is only an estimate, and may be too wide, since VASP's band edges weren't searched for. The least direct gap with it is estimated in the same way. The coupling can't be added in our DFT code, since our PAW files with 4f electrons in the core are only scalar-relativistic.", "The remaining notes are on the crystal's structure and ground state.", "The ground state's band edges weren't searched for again with spin–orbit coupling, so its gap with that may be too wide."]}, "run_times": {"this_property": ["Our DFT code, HSE06 single point with band energies (10 atoms, 16 k-points, bands at 2 k-points): 84 s on 16 vCPUs (Intel Xeon)."]}}